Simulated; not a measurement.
{"formula": "NaSeO2Cl", "space_group": "P2_1/m", "property": "orbital make-up of the electronic states", "method": {"name": "r²SCAN, with Löwdin's projections of the states", "program": "our DFT code", "known_error": "In our tests on 61 crystals, our DFT code and VASP agreed within 0.05 eV on a centre and 1 point on a share nine times in ten, but another choice of orbitals often changes a share by 10 to 60% of itself, and typically moves a centre by 0.1 eV, or by 0.3 for an early metal's d and 0.7 for a metal's p."}, "notes": ["Our DFT code projects the states on free atoms' orbitals, made orthogonal by Löwdin's method, and our own script averages over energy, so counts and shares are approximate.", "A shell's centre is the mean energy of the middle 80% of its filled states, over all its element's atoms, and its marks are the means around their 10% and 90% points. Its count includes its share of the bonds, so a formally empty shell has one too.", "What a shell has below the lowest energy that is counted, as in the 2s bands of N, O and F, is left out, so its count can be short.", "Energies are from the valence-band top, and states are counted down to −12 eV. A shell may have gaps between its marks, so its centre is a mean and needn't be a level. Weight in a distant band can pull a mark far out, and the centre too.", "The shares of the highest filled and the lowest empty state are means over any states that are degenerate with them. Those within 0.3 eV can differ, since a flatter band nearby can outweigh that state.", "The rest of the states lies in shells that aren't named, such as most elements' outer s, or in no orbital, as between the atoms. Most metals' empty p shells aren't projected on, so their neighbours' counts and shares take in part of that weight.", "These states are calculated without spin–orbit coupling, which would split Se 4p.", "The remaining notes are on the crystal's structure and ground state.", "The gap in r²SCAN is typically 20 to 30% too narrow, by our tests."], "values": {"filled_shells": {"Se 4p": {"electrons_per_atom": 2.1, "centre_eV": -5.01, "lower_mark_eV": -7.5, "upper_mark_eV": -2.0}, "Cl 3p": {"electrons_per_atom": 5.7, "centre_eV": -0.5, "lower_mark_eV": -1.4, "upper_mark_eV": -0.1}, "O 2p": {"electrons_per_atom": 4.7, "centre_eV": -3.04, "lower_mark_eV": -6.4, "upper_mark_eV": -1.1}}, "shares_within_0.3_eV_of_the_valence_band_top_percent": {"Cl 3p": 86, "O 2p": 9, "Se 4p": 2, "the rest": 4}, "shares_within_0.3_eV_of_the_conduction_band_bottom_percent": {"Se 4p": 62, "O 2p": 19, "Cl 3p": 3, "the rest": 16}, "shares_of_the_highest_filled_state_percent": {"Cl 3p": 97, "O 2p": 2}, "shares_of_the_lowest_empty_state_percent": {"Se 4p": 63, "O 2p": 16, "Cl 3p": 3, "the rest": 18}}, "structure": {"cell": {"a": 6.024, "b": 3.979, "c": 7.307, "beta": 104.05}, "sites": [["Na", "2e", 0.2294, 0.25, 0.4652], ["Se", "2e", 0.1333, 0.25, 0.8978], ["Cl", "2e", 0.5624, 0.25, 0.276], ["O", "2e", 0.927, 0.25, 0.046], ["O", "2e", 0.9709, 0.25, 0.6841]], "relaxed_in": "r²SCAN", "starting_structure": "a calculated one from the Alexandria database"}, "ground_state": {"method": "r²SCAN", "program": "our DFT code", "energy_above_hull_meV_per_atom": 63, "magnetic_order": "none"}, "run_times": {"this_property": ["Our DFT code, r²SCAN single point with density of states (10 atoms, 140 k-points, 1,120-point k-mesh for the density of states): 20 s on 16 vCPUs (Intel Xeon)."]}}